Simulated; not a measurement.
{"material": "amorphous Hf₇₂Si₂₈ oxide", "nominal_atomic_percent": {"Hf": 24.0, "O": 66.67, "Si": 9.33}, "how_its_cells_were_made": "The learned potential PET-MAD-S 1.6 cooled 6 melts of about 100 atoms (starting temperature 4200 to 4500 K) at 93 to 98 K/ps, with its pressure corrected to DFT's, to 45% of their starting temperature, and then to 300 K in a few ps. VASP, in r²SCAN+rVV10 without spin, then relaxed each glass's atoms and volume at 0 K. Springs kept the hot anions from pairing. So fast a quench leaves more disorder than a real glass has, and the composition may really crystallise or unmix.", "cell": "Number 5 of 6. One cell's values scatter about the glass's.", "atoms_in_the_cell": {"Hf": 24, "O": 68, "Si": 10}, "structure": {"method": "A learned potential's quench, last relaxed in r²SCAN+rVV10 by our DFT code.", "cubic_cell_side_angstrom": 11.128, "positions_angstrom": {"Hf": [[0.49, 9.21, 3.99], [4.57, 2.58, 4.0], [1.36, 4.02, 8.55], [9.41, 0.84, 8.24], [2.4, 3.47, 0.94], [6.21, 10.67, 3.21], [4.2, 3.11, 7.38], [10.32, 3.01, 3.34], [1.31, 0.58, 7.05], [9.47, 0.01, 1.6], [8.98, 0.52, 5.02], [5.47, 10.95, 6.53], [4.54, 6.33, 7.55], [7.96, 5.99, 7.33], [7.68, 5.01, 3.64], [7.02, 8.95, 8.32], [1.52, 0.6, 10.43], [10.17, 8.56, 6.82], [0.49, 8.95, 0.95], [1.91, 4.2, 4.68], [4.4, 7.96, 4.2], [1.94, 8.99, 8.69], [1.51, 1.12, 2.93], [7.14, 3.14, 6.12]], "O": [[6.36, 6.83, 8.26], [2.18, 2.44, 7.41], [6.26, 3.62, 4.19], [9.25, 2.02, 1.43], [3.76, 7.45, 2.42], [6.57, 8.71, 10.21], [8.07, 1.49, 6.79], [10.24, 9.38, 2.41], [2.63, 8.97, 4.61], [0.26, 7.52, 5.26], [6.28, 6.14, 2.83], [4.69, 10.11, 4.57], [1.47, 10.26, 2.48], [7.01, 10.93, 5.24], [7.63, 8.0, 1.38], [5.37, 1.91, 5.91], [10.52, 3.45, 8.52], [10.65, 7.52, 11.07], [5.56, 1.46, 2.44], [1.14, 5.11, 6.44], [8.01, 1.57, 9.51], [5.91, 9.94, 1.42], [10.79, 4.9, 4.39], [1.79, 2.85, 10.17], [0.17, 0.85, 8.9], [5.7, 4.44, 7.02], [3.61, 3.65, 5.47], [1.79, 9.46, 10.63], [8.95, 4.33, 2.21], [0.07, 7.87, 8.59], [8.68, 2.6, 4.56], [10.48, 0.93, 6.46], [9.05, 3.93, 10.72], [0.86, 2.53, 4.48], [9.96, 9.76, 5.17], [5.59, 9.06, 6.98], [1.15, 7.68, 2.38], [2.99, 3.29, 3.01], [9.38, 5.93, 9.19], [10.5, 0.89, 3.36], [8.1, 11.11, 3.1], [4.51, 6.68, 5.65], [4.36, 3.14, 0.68], [9.0, 10.04, 8.07], [0.82, 9.7, 7.15], [5.43, 2.18, 8.62], [5.85, 1.08, 10.93], [2.49, 10.99, 8.77], [3.35, 4.74, 8.24], [8.24, 7.97, 7.03], [2.35, 1.27, 1.05], [6.31, 10.97, 8.48], [9.93, 6.28, 6.71], [2.28, 5.47, 1.22], [7.88, 5.01, 5.63], [0.65, 2.96, 1.94], [3.37, 11.09, 6.39], [1.37, 11.0, 4.92], [3.34, 0.85, 3.9], [2.31, 5.93, 3.85], [8.48, 6.88, 3.68], [3.31, 7.7, 8.27], [6.35, 8.57, 3.67], [0.8, 5.59, 9.64], [8.06, 4.07, 8.11], [8.26, 10.31, 0.3], [6.9, 3.22, 0.98], [11.07, 10.99, 0.36]], "Si": [[7.24, 7.48, 2.84], [6.44, 1.2, 9.42], [7.05, 9.25, 0.5], [2.38, 6.59, 2.38], [11.07, 5.94, 5.63], [3.04, 10.59, 4.85], [9.27, 4.23, 9.17], [10.8, 6.72, 9.69], [8.5, 3.34, 0.96], [5.62, 2.2, 0.94]]}}, "density": {"method": "The volume that VASP's r²SCAN+rVV10 gave after the learned potential's quench.", "known_error": "It was 4% from the measured density (root mean square) in 45 oxide glasses and dense films.", "g_per_cm3": 6.81}, "thermal_conductivity": {"method": "Calculated by the harmonic theory of Allen and Feldman, in r²SCAN+rVV10 without spin, by our plane-wave PAW DFT code. That relaxed the cell's atoms again at its volume, to 0.003 eV/Å, and found its force constants by perturbation theory, at 500 eV and Γ. They were interpolated to 4×4×4 wavevectors, with the long-ranged forces of the Born charges. A mode's diffusivity sums its couplings to the others by the heat flux, and we gave that sum's delta function a Gaussian's standard deviation of 1.2 meV, which is four spacings of the lower half of the modes. The modes have Bose–Einstein statistics, and the structure is frozen at every temperature. Anharmonicity, the long free paths of sound waves, any electrons' heat and a film's interfaces are left out.", "known_error": "It usually reads low, and it failed its check on films. For about 55 bulk oxide glasses at room temperature, it gave a median 0.8 of the measured value, and 0.65 to 1.1 for eight in ten. About a quarter of those were measured as diffusivities, which we multiplied by our own heat capacities. For 19 oxide and nitride films the median was 0.8 too, but that range was 0.5 to 1.6, and it predicted the changes between one laboratory's films no better than assuming none. In–Zn and In–Ga–Zn oxides read 0.45 to 0.75, and no oxide of Hf or Zr could be checked. Other temperatures are nearly unchecked, and the cold values can be much lower still, as Si₃N₄'s was at 100 K.", "at_300_k_w_per_m_k": 0.633, "along_x_y_and_z_at_300_k_w_per_m_k": [0.633, 0.635, 0.632], "by_temperature_w_per_m_k": {"100 K": 0.325, "150 K": 0.438, "200 K": 0.523, "250 K": 0.587, "300 K": 0.633, "400 K": 0.694, "500 K": 0.73, "600 K": 0.752}}, "dielectric_response": {"method": "Perturbation theory in r²SCAN+rVV10 by our DFT code, on a shifted 2×2×2 mesh, with the ions' part from the harmonic modes at Γ. One soft mode can dominate that part in a cell.", "known_error": "These weren't themselves checked against measurements. In 356 oxide cells both constants were a median 2% above those of a method in VASP, whose static constant erred by about 25% against measured oxides. That one was 1.6 to 1.8 times too high for five of nine films with much La or Zr, and only 0.4 to 0.6 of the four highest measured constants, those of Nb₂O₅, SrTa₂O₆, LaLuO₃ and a bismuth borate.", "electronic_dielectric_constant": 3.46, "static_dielectric_constant": 12.0, "mean_born_charges_e": {"Hf": 4.72, "O": -2.19, "Si": 3.55}}, "run_times": ["r²SCAN+rVV10 relaxation, perturbation theory with a field and Allen–Feldman sums in our DFT code (102 atoms): 656 s on 16 vCPUs (AMD EPYC)."]}